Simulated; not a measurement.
{"formula": "La5RhAu2N", "space_group": "Cmc2_1", "property": "relaxed structure and formation energy", "method": {"name": "r²SCAN", "program": "our DFT code", "known_error": "On alloys and other crystals with few anions or none in our tests, it missed measured formation enthalpies by 0.05 eV per atom and volumes by 1.5% on average. Its competing phases and elements may have used any of our builds. Put on one zero, their energies agreed within 0.13 meV per atom in nine of ten, but about one magnetic run in fifty ended in another state."}, "notes": ["The values with spin–orbit coupling rest on a further run, with no atom moved. All the others leave it out. In our tests on six compounds, our DFT code and VASP differed by 0.01 eV per atom on average in the coupling's effect on the formation energy.", "The hull is built from a list of measured and predicted phases of these elements, in the same method. Most of those were relaxed by a learned potential and then loosely by DFT, which in a few left the potential's cell as it was.", "In our tests the cohesive energies of 22 transition metals missed by 0.4 eV per atom on average, and a compound carries its elements' errors in proportion.", "The states at the Fermi level are averaged over about 0.1 eV.", "A label such as La1 counts that element's sites, in the structure's order.", "The formation energy is relative to double hcp La, fcc Rh, fcc Au and N₂ molecules.", "Our list of phases has no other structure of this formula, so none was compared."], "values": {"formation_energy_eV_per_atom": -0.927, "energy_above_hull_meV_per_atom": 25, "cohesive_energy_eV_per_atom": 5.01, "band_gap_eV": 0.0, "states_at_fermi_level_per_eV_per_atom": 0.61, "unenhanced_sommerfeld_coefficient_mJ_per_K2_per_mol_of_atoms": 1.45, "density_g_per_cm3": 7.98, "volume_Å3_per_atom": 27.88, "magnetic_order": "none", "formation_energy_with_spin_orbit_eV_per_atom": -0.938, "band_gap_with_spin_orbit_eV": 0.0, "states_at_fermi_level_with_spin_orbit_per_eV_per_atom": 0.61, "dimensions_of_bonding": 3, "is_polar": true, "nearest_neighbours_Å": {"La–N": 2.27, "La–Rh": 2.72, "La–Au": 3.15}, "neighbours": {"La1": "1 N at 2.27 Å, 4 Au (2 at 3.16 and 2 at 3.18 Å) and 5 La at 3.67 to 4.09 Å", "La2": "1 Rh at 2.72 Å, 4 Au (2 at 3.20 and 2 at 3.21 Å), 1 N at 3.67 Å and 9 La at 3.94 to 4.14 Å", "La3": "1 N at 2.47 Å, 2 Rh at 2.90 Å, 3 Au (1 at 3.43 and 2 at 3.66 Å) and 10 La at 3.67 to 4.14 Å", "La4": "2 Rh at 2.86 Å (93° apart), 3 Au (1 at 3.15 and 2 at 3.24 Å) and 8 La at 3.89 to 4.14 Å", "La5": "2 N at 2.37 Å (122° apart), 1 Rh at 3.00 Å, 1 Au at 3.53 Å and 6 La (2 at 3.73, 2 at 3.88 and 2 at 3.94 Å)", "Rh": "6 La at 2.72 to 3.00 Å [octahedron, uneven bonds, angles 78 to 97°]", "Au1": "7 La at 3.18 to 3.43 Å", "Au2": "8 La at 3.15 to 3.66 Å", "N": "5 La (4 at 2.27 to 2.47 and 1 at 3.67 Å)"}, "lowest_mixture_of_other_formulas": [{"formula": "La3AuN", "space_group": "Pnma", "share_of_atoms": 0.556, "formation_energy_eV_per_atom": -1.03, "structure_is_from": "OQMD"}, {"formula": "LaAu", "space_group": "Cmcm", "share_of_atoms": 0.222, "formation_energy_eV_per_atom": -0.9, "structure_is_from": "the Materials Project"}, {"formula": "LaRh", "space_group": "P6_3/mmc", "share_of_atoms": 0.222, "formation_energy_eV_per_atom": -0.812, "structure_is_from": "Alexandria"}], "energy_above_that_mixture_meV_per_atom": 25}, "structure": {"cell": {"a": 4.139, "b": 18.082, "c": 13.413}, "sites": [["La", "4a", 0, 0.0036, 0], ["La", "4a", 0, 0.1442, 0.2297], ["La", "4a", 0, 0.183, 0.6074], ["La", "4a", 0, 0.2178, 0.9014], ["La", "4a", 0, 0.4588, 0.237], ["Rh", "4a", 0, 0.2936, 0.2555], ["Au", "4a", 0, 0.3674, 0.548], ["Au", "4a", 0, 0.3917, 0.9063], ["N", "4a", 0, 0.0507, 0.6522]], "relaxed_in": "r²SCAN", "before_relaxation": {"source": "a calculated one from the Alexandria database", "space_group": "Cmc2_1", "cell": {"a": 4.145, "b": 18.197, "c": 13.493}, "sites": [["La", "4a", 0, 0.0036, 0], ["La", "4a", 0, 0.1446, 0.2305], ["La", "4a", 0, 0.1828, 0.6073], ["La", "4a", 0, 0.2167, 0.9012], ["La", "4a", 0, 0.4591, 0.2358], ["Rh", "4a", 0, 0.2947, 0.2554], ["Au", "4a", 0, 0.3675, 0.5499], ["Au", "4a", 0, 0.3909, 0.9063], ["N", "4a", 0, 0.0513, 0.6508]]}}, "notes_on_the_results": {"notes": ["DFT reaches this structure both by itself and after a learned potential has taken the relaxation's first steps. No distortion of lower symmetry was looked for, except any that an order of spins or orbitals brings, so the crystal may be unstable against one.", "No lower state came from starting with parallel spins."]}, "run_times": {"relaxation_and_ground_state": ["The learned potential PET-MAD, first guess at the structure, which DFT may not use (18 atoms): 11 s on 4 vCPUs (AMD EPYC).", "Our DFT code, r²SCAN single point, 3 runs (18 atoms): from 41 s (80 k-points, light settings) to 1.7 min (20 k-points, spin-polarised) on 4 vCPUs, summing to 3.5 min.", "Our DFT code, r²SCAN single point, 3 runs (18 atoms): from 27 s (180 k-points) to 29 s (80 k-points, spin-polarised, light settings) on 16 vCPUs (AMD EPYC), summing to 84 s.", "Our DFT code, r²SCAN relaxation, 3 runs (18 atoms): from 21 s (80 k-points, 2 steps) to 96 s (40 k-points, 6 steps) on 16 vCPUs, summing to 2.7 min.", "Our DFT code, r²SCAN single point with band energies (18 atoms, 120 k-points, bands at 98 k-points): 83 s on 16 vCPUs (AMD EPYC).", "Our DFT code, r²SCAN single point with density of states (18 atoms, 81 k-points, 648-point k-mesh for the density of states): 51 s on 16 vCPUs (AMD EPYC).", "Our DFT code, r²SCAN+SOC single point with density of states (18 atoms, 81 k-points, 648-point k-mesh for the density of states): 12 min on 16 vCPUs (Intel Xeon).", "Together these used 5.0 vCPU-hours."]}}